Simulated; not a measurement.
{"formula": "AgV2AsO8", "space_group": "P-3m1", "property": "spin–orbit splittings at the band edges", "method": {"name": "r²SCAN with spin–orbit coupling", "program": "dft", "known_error": "In our tests on 11 semiconductors with no atom heavier than tellurium, r²SCAN's split-off energies were typically 5% under the measured ones (in Carrier and Wei, arXiv:cond-mat/0403409), while its gaps are usually too narrow, and its spin splittings have had only one test against measurement (Sakano et al., arXiv:1205.3005)."}, "notes": ["The bands, and so the gap, were made self-consistent with spin–orbit coupling, with no atom moved.", "The crystal has an inversion, which with time reversal keeps every level twofold, so no band's spins are split.", "The remaining notes are on the crystal's structure and ground state.", "r²SCAN puts Cu's and Ag's filled d levels too high, so such a compound's gap is typically 0.8 to 1.5 eV too narrow, and can close."], "structure": {"cell": {"a": 5.394, "c": 6.414}, "sites": [["Ag", "1a", 0, 0, 0], ["V", "2d", "1/3", "2/3", 0.2483], ["As", "1b", 0, 0, 0.5], ["O", "2d", "1/3", "2/3", -0.001], ["O", "6i", 0.1549, 0.8451, 0.3313]], "relaxed_in": "r²SCAN", "starting_structure": "a calculated one from the Alexandria database"}, "values": {"r²SCAN_gap_without_the_coupling_eV": 2.16, "r²SCAN_gap_with_the_coupling_eV": 2.08, "valence_top_at": "Γ", "conduction_bottom_at": "L", "valence_spin_splitting_meV": 0, "valence_spin_splitting_coefficient_α_eV_Å": 0, "conduction_spin_splitting_meV": 0, "conduction_spin_splitting_coefficient_α_eV_Å": 0}, "ground_state": {"method": "r²SCAN", "program": "dft", "energy_above_hull_meV_per_atom": 82, "magnetic_order": "none"}, "notes_on_the_results": {"notes": ["Without the coupling, neither edge is a threefold level that lies clear of the other bands, so no split-off energy is given."]}, "run_times": {"this_property": ["r²SCAN+SOC single point with band energies (12 atoms, 72 k-points, with a search for the band edges over many further k-points): 10 s on 16 vCPUs (AMD EPYC)."]}}